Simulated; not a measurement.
{"formula": "C24H40O2", "space_group": "P-1", "property": "effective masses", "method": {"name": "r²SCAN+rVV10 without spin–orbit coupling or phonons, as the bare bands' conductivity masses, averaged over each edge's carriers at 300 K", "program": "The DFT code and BoltzTraP2 26.3.1"}, "notes": ["A carrier's mass is the harmonic mean over directions.", "The distance to the next band is the least at one k-point, among the states within 0.1 eV of the edge.", "A density-of-states mass gives the effective density of states at 300 K, and can lie under the conductivity mass where a band isn't parabolic.", "Coordinates of k are in the reciprocal axes of the conventional cell.", "The remaining notes are on the crystal's structure and ground state.", "In a crystal of molecules, the gap in r²SCAN+rVV10 was typically 35 to 45% narrower than by G₀W₀ in our tests."], "values": {"electron_mass_mₑ": 9.4, "electron_masses_by_direction_mₑ": {"at 15° from [101]": 5.4, "at 20° from a": 12, "at 16° from b": 19}, "electron_density_of_states_mass_mₑ": 7.5, "effective_density_of_conduction_states_at_300_K_per_cm3": 5.1e+20, "conduction_bottom_at": "zone-boundary point k = (0.5, 0, −0.5)", "distance_to_the_next_conduction_band_eV": 0.16, "hole_mass_mₑ": 14, "hole_masses_by_direction_mₑ": {"at 18° from the normal to the bc plane": 8.0, "at 21° from [011]": 17, "at 20° from [110]": 36}, "hole_density_of_states_mass_mₑ": 10, "effective_density_of_valence_states_at_300_K_per_cm3": 8.5e+20, "valence_top_at": "zone-boundary point k = (0.5, 0, −0.5)", "distance_to_the_next_valence_band_eV": 0.38}, "structure": {"cell": {"a": 5.653, "b": 9.125, "c": 10.093, "alpha": 97.13, "beta": 96.29, "gamma": 100.02}, "sites": [["C", "2i", 0.0115, 0.2793, 0.1384], ["C", "2i", 0.0634, 0.5695, 0.8863], ["C", "2i", 0.0834, 0.8613, 0.3873], ["C", "2i", 0.1187, 0.4755, 0.7575], ["C", "2i", 0.1145, 0.6335, 0.2333], ["C", "2i", 0.1278, 0.2128, 0.0204], ["C", "2i", 0.1326, 0.5635, 0.1104], ["C", "2i", 0.2147, 0.8311, 0.8425], ["C", "2i", 0.199, 0.3002, 0.2644], ["C", "2i", 0.2551, 0.7646, 0.3303], ["C", "2i", 0.3871, 0.7047, 0.4475], ["C", "2i", 0.4409, 0.8604, 0.2616], ["H", "2i", 0.0134, 0.0919, 0.6919], ["H", "2i", -0.0005, 0.1802, 0.9284], ["H", "2i", 0.051, 0.204, 0.5621], ["H", "2i", 0.1351, 0.5314, 0.6682], ["H", "2i", 0.1351, 0.3472, 0.3557], ["H", "2i", 0.1674, 0.9397, 0.8284], ["H", "2i", 0.1861, 0.9549, 0.461], ["H", "2i", 0.1917, 0.1121, 0.0459], ["H", "2i", 0.2804, 0.4278, 0.7806], ["H", "2i", 0.2382, 0.1899, 0.2798], ["H", "2i", 0.2935, 0.7906, 0.754], ["H", "2i", 0.2838, 0.2921, 0.0005], ["H", "2i", 0.2584, 0.6337, 0.497], ["H", "2i", 0.3533, 0.8487, 0.9301], ["H", "2i", 0.3687, 0.3722, 0.2525], ["H", "2i", 0.3532, 0.9118, 0.1824], ["H", "2i", 0.439, 0.2067, 0.7842], ["H", "2i", 0.4853, 0.7982, 0.5228], ["H", "2i", 0.4477, 0.0491, 0.6647], ["H", "2i", 0.5165, 0.6377, 0.4124], ["O", "2i", 0.2507, 0.5967, 1.0046]], "relaxed_in": "r²SCAN+rVV10", "starting_structure": "a measured one from the Crystallography Open Database"}, "ground_state": {"method": "r²SCAN+rVV10", "program": "dft", "energy_above_hull_meV_per_atom": 135, "magnetic_order": "none"}, "notes_on_the_results": {"notes": ["The remaining notes are on the crystal's structure and ground state.", "Its volume ends 6% smaller than in the measured structure from which it began. The calculation leaves out thermal and zero-point expansion."], "on_the_method": {"known_error": "We have no test on crystals of molecules or on bands as narrow as its electrons' and holes', whose masses depend strongly on the functional, and whose real carriers often hop as small polarons."}}, "run_times": {"this_property": ["r²SCAN+rVV10 single point with band energies, 6 runs (66 atoms, 20 k-points): from 4 s (bands at 2 k-points) to 52 s (bands at 320 k-points) on 16 vCPUs (AMD EPYC), summing to 2.5 min.", "BoltzTraP2, band interpolation and Boltzmann transport (66 atoms, 4 bands, 320 irreducible k-points): 6 s on 4 vCPUs (AMD EPYC).", "Together these used 41 vCPU-minutes."]}}